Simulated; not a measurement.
{"formula": "Y3Fe2Si3", "space_group": "Cmcm", "property": "magnetic ordering temperature, exchange couplings and magnons", "method": {"name": "r²SCAN linear response, with a classical Monte Carlo", "program": "The DFT code and UppASD 6.0.2"}, "notes": ["The spins are turned slightly, with all the electrons free to relax, and the energy is mapped on E = −Σ J e·e over pairs of unit vectors, so a positive J favours parallel spins.", "The model leaves out anisotropy, which can hold a collinear order against a small gain.", "The Curie–Weiss temperature is much rougher than an ordering temperature, and can have the wrong sign where couplings compete.", "A coupling's neighbours are the number of such pairs that an atom of its first site has, on average.", "An element's sites are numbered as they come in the structure.", "The remaining notes are on the crystal's structure and ground state.", "r²SCAN puts the magnetic metals Cr, Fe and Co too low in energy beside many of their compounds, so one that has been made can seem unstable, most of all where that element is among its competing phases.", "r²SCAN can give a metal moments that are too large, or that the real one lacks, and can choose the wrong order."], "caution": "Some of these results are doubtful; see the notes after them.", "structure": {"cell": {"a": 4.136, "b": 10.543, "c": 13.854}, "sites": [["Y", "4c", 0, 0.1342, 0.25], ["Y", "8f", 0, 0.4192, 0.1137], ["Fe", "8f", 0, 0.285, 0.5816], ["Si", "4c", 0, 0.8277, 0.25], ["Si", "8f", 0, 0.1184, 0.0386]], "relaxed_in": "r²SCAN", "starting_structure": "a calculated one from the Materials Project"}, "values": {"neel_temperature_K": null, "mean_field_temperature_K": null, "curie_weiss_temperature_K": -356, "model_keeps_the_order": false, "magnon_bandwidth_meV": null, "mean_spins_with_what_they_induce_μB": {"Fe": 1.71}, "chief_couplings": [{"pair": "Fe–Fe", "distance_Å": 3.15, "neighbours": 2, "spins": "opposed", "J_meV": -44.6}, {"pair": "Fe–Fe", "distance_Å": 4.14, "neighbours": 2, "spins": "parallel", "J_meV": -21.8}, {"pair": "Fe–Fe", "distance_Å": 4.67, "neighbours": 1, "spins": "parallel", "J_meV": 5.1}, {"pair": "Fe–Fe", "distance_Å": 5.07, "neighbours": 1, "spins": "opposed", "J_meV": 11.3}, {"pair": "Fe–Fe", "distance_Å": 5.66, "neighbours": 4, "spins": "parallel", "J_meV": 5.7}, {"pair": "Fe–Fe", "distance_Å": 6.54, "neighbours": 2, "spins": "opposed", "J_meV": -13.5}, {"pair": "Fe–Fe", "distance_Å": 8.28, "neighbours": 2, "spins": "parallel", "J_meV": 6.8}, {"pair": "Fe–Fe", "distance_Å": 8.28, "neighbours": 2, "spins": "opposed", "J_meV": 0.8}]}, "ground_state": {"method": "r²SCAN", "program": "dft", "energy_above_hull_meV_per_atom": 39, "magnetic_order": "antiferromagnetic"}, "notes_on_the_results": {"notes": ["In this calculation it is a metal. The moments on Y1 (0.32 μB) and Y2 (0.12 μB) count as induced, and not as spins. Induced moments are by Hirshfeld's partitioning.", "All of one atom's couplings add up to: Fe +106 meV. In such a sum each counts as positive where it favours this order. The model fades them out between 12 and 24 Å, and each sum is of the faded ones, though the chief couplings are given whole. In the model, parallel spins lie 99 meV per spin above this order, with the structure held.", "Cooled in UppASD, the model ends in a spiral or canted state, 2.5 meV per spin below this order. That gain is 4.5% of the cooled state's energy. In that state the Fe–Fe pairs at 3.15 Å that are opposed in this order have a mean cosine of −0.14, and the Fe–Fe pairs at 4.14 Å that are parallel in this order have a mean cosine of −0.96.", "In a classical Monte Carlo (UppASD) the cooled state orders at 172 K, against 428 K in mean field. Since that state isn't the collinear order that was calculated, neither of its temperatures is given as a value. Couplings from small turns may not hold so far from the calculated order, so they suggest only that turning some spins would lower it. In one direction its order has next to no stiffness, since its layers or chains are hardly coupled or since couplings cancel, and a lone layer or chain of such spins never quite orders. So the Monte Carlo's figure is only an estimate: the temperature at which the order spreads across the finite sample that was simulated, or across one of its layers. Whether and where the real crystal orders would depend on its anisotropy and on quantum fluctuations, which are left out.", "The response is on a k-mesh of 324 points, with a smearing of 0.1 eV.", "A metal's distant couplings converge slowly. In our test on 142 metals of up to 16 atoms, by the force theorem, a k-mesh 1.5 times as fine, with the couplings faded out by 36 Å, changed the mean-field temperature by a median 1%. It changed those stiffnesses and magnon speeds that we would give as values by a median 3%, and one in ten by over 14%, and it reversed the order's stability against small turns in 9 of the metals."]}, "run_times": {"this_property": ["r²SCAN single point (16 atoms, 54 k-points, spin-polarised, light settings): 23 s on 4 vCPUs (AMD EPYC).", "r²SCAN single point with exchange couplings (16 atoms, 324 k-points, spin-polarised): 24 min on 16 vCPUs (Intel Xeon).", "UppASD, classical Heisenberg Monte Carlo temperature scan with the model's ground state (4 spins and 1,552 couplings per cell, supercells of some thousands of spins): 12 min on 2 vCPUs (AMD EPYC).", "Together these used 6.8 vCPU-hours."]}}